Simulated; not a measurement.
{"formula": "Zr3PN", "space_group": "Cmcm", "property": "electric field gradients and quadrupole couplings", "method": {"name": "r²SCAN", "program": "dft", "known_error": "In our tests on 74 crystals, 83 quadrupole couplings of various elements lay typically 10% from the measured ones, and within 25% four times in five, though small ones can be far off."}, "notes": ["The gradients are for atoms at rest. Vzz is the tensor's principal value of largest size. A coupling is the size of eQVzz/h, for the isotope's tabulated quadrupole moment Q (Stone, IAEA, INDC(NDS)-0833, 2021). A site's number counts its element's sites in the structure's order."], "caution": "Some of these results are doubtful; see the notes after them.", "values": {"sites": {"Zr1": {"Vzz_1e21_V_per_m2": 9.73, "asymmetry": 0.96, "isotope": "91Zr", "quadrupole_coupling_size_MHz": 41.4, "highest_NQR_line_MHz": 11.0}, "Zr2": {"Vzz_1e21_V_per_m2": 2.35, "asymmetry": 0.44, "isotope": "91Zr", "quadrupole_coupling_size_MHz": 9.99, "highest_NQR_line_MHz": 2.89}, "P": {"Vzz_1e21_V_per_m2": -2.0, "asymmetry": 0.24}, "N": {"Vzz_1e21_V_per_m2": -1.73, "asymmetry": 0.79, "Vzz_axis": "towards a neighbouring Zr", "isotope": "14N", "quadrupole_coupling_size_MHz": 0.857, "highest_NQR_line_MHz": 0.813}}}, "structure": {"cell": {"a": 3.452, "b": 11.055, "c": 8.421}, "sites": [["Zr", "4c", 0, 0.0639, 0.25], ["Zr", "8f", 0, 0.3654, 0.0574], ["P", "4c", 0, 0.7445, 0.25], ["N", "4a", 0, 0, 0]], "relaxed_in": "r²SCAN", "starting_structure": "a calculated one from the Alexandria database"}, "ground_state": {"method": "r²SCAN", "program": "dft", "energy_above_hull_meV_per_atom": 0, "magnetic_order": "none"}, "notes_on_the_results": {"notes": ["By Löwdin's projections, N's p orbital along the axis of Vzz holds 1.43 electrons, and the two across it 1.38 each on average. These counts move charge from anions to cations, so they compare only between sites with like neighbours, and to about 0.03 electron. In our tests an imbalance of under 0.2 electron followed the gradient poorly.", "At Zr1, Zr2 and P, a coarser mesh of k-points may change the gradient by up to a quarter, or by 0.04 × 10²¹ V/m² where it is small.", "Where the asymmetry is near 1, Vzz's sign and axis say little."]}, "run_times": {"this_property": ["r²SCAN single point with electric field gradients, 2 runs (10 atoms): 9 s (1,176 k-points) and 18 s (2,430 k-points) on 16 vCPUs (AMD EPYC).", "r²SCAN single point (10 atoms, 576 k-points): 22 s on 4 vCPUs (AMD EPYC).", "Together these used 8.7 vCPU-minutes."]}}